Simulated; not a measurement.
{"formula": "TaPtGa", "space_group": "F-43m", "property": "point defect", "of": {"defect": "Ga vacancy"}, "method": {"name": "r²SCAN supercell at one k-point, searched from several starting structures in PBEsol, corrected for its size, and set against HSE06's band edges", "program": "VASP 6.6.1, with our DFT code for the band edges and the permittivity, and pydefect 0.10.1 for the correction"}, "notes": ["This method has missed carriers that trap themselves on low-spin Co in its oxides, so it may miss one on Pt here, and a level near a band edge may in truth be deeper.", "The remaining notes are on the crystal's structure and ground state.", "In an intermetallic compound, boride, carbide or silicide of a transition metal, the gap in r²SCAN can be too wide as well as too narrow.", "With spin–orbit coupling a gap in r²SCAN is usually too narrow, so it needn't be nearer the real one than the gap without."], "caution": "Some of these results are doubtful; see the notes after them.", "values": {"host_band_gap_eV": 1.63, "stable_charges": [1, 0, -1, -2, -3], "further_charges_may_be_stable": true, "transition_levels": [{"charges": "+1/0", "above_valence_band_eV": null, "below_conduction_band_eV": null}, {"charges": "0/-1", "above_valence_band_eV": null, "below_conduction_band_eV": null}, {"charges": "-1/-2", "above_valence_band_eV": 1.03, "below_conduction_band_eV": 0.6}, {"charges": "-2/-3", "above_valence_band_eV": 1.11, "below_conduction_band_eV": 0.52}], "formation_energy_with_fermi_level_at_valence_band_top_eV": {"+3": 3.01, "+1": null, "0": null, "-1": 4.4, "-2": 5.43, "-3": 6.54}, "formation_energy_with_fermi_level_in_mid_gap_eV": null, "growth_for_these_energies": {"favours_the_defect": "most", "chemical_potentials_from_elements_at_0_K_eV": {"Ga": -0.7}, "in_equilibrium_with": ["solid TaPt (structure by analogy)"]}, "opposite_growth": {"chemical_potentials_from_elements_at_0_K_eV": {"Ga": -0.25}, "in_equilibrium_with": ["solid PtGa₂ from the Materials Project", "solid Ta₃Ga₂ from the Materials Project"], "adds_to_formation_energy_eV": 0.44}, "unpaired_electrons": {"+1": 0, "0": 1, "-1": 2, "-2": 1, "-3": 0}}, "structure": {"cell": {"a": 6.018}, "sites": [["Ta", "4a", 0, 0, 0], ["Pt", "4c", 0.25, 0.25, 0.25], ["Ga", "4b", 0.5, 0.5, 0.5]], "relaxed_in": "r²SCAN", "starting_structure": "a calculated one from the Open Quantum Materials Database"}, "ground_state": {"method": "r²SCAN", "program": "our DFT code", "energy_above_hull_meV_per_atom": 0, "magnetic_order": "none"}, "notes_on_the_results": {"notes": ["Charges from +3 to −3 were calculated, in a supercell of 48 atoms whose images lie 10.4 Å apart. There, at one mean-value k-point, away from Γ, VASP relaxed 18 defect structures with PBEsol, and then, with r²SCAN, the best at each charge that the defect held. A relaxation stops, often at its first step in the second functional, once it is predicted to gain under 4 meV more in the first or 8 meV in the second, and that gain is counted. One that runs out of steps may have up to 50 meV left. The size correction (after Kumagai and Oba) uses a static permittivity of 24.", "Aligned by the mean electrostatic potential, HSE06's valence-band top lies 0.21 eV below r²SCAN's, and its conduction-band bottom 0.16 eV above r²SCAN's, whose gap is 1.26 eV with the supercell's settings. These values leave out spin–orbit coupling, which narrows the ground state's gap by 0.16 eV. Unless it is said below, a deep level stays put while those edges move, so its depth changes by that edge's shift.", "It isn't clear whether one of its orbitals shifts with a band edge from r²SCAN to HSE06, which leaves its donor level (between 0.91 and 1.34 eV below the conduction-band bottom) and its acceptor level (between 0.41 and 0.84 eV above the valence-band top) unsettled.", "At a charge of +1, its 4 nearest Pt (at first 2.61 Å away) move about 0.05 Å inwards, and its 6 nearest Ta (at first 3.01 Å away) move by under 0.05 Å on average. At a charge of 0, with one unpaired electron, its 4 nearest Pt (at first 2.61 Å away) move by under 0.05 Å on average, and its 6 nearest Ta (at first 3.01 Å away) move by under 0.05 Å on average. At a charge of −1, with two unpaired electrons, its 4 nearest Pt (at first 2.61 Å away) move by under 0.05 Å on average, and its 6 nearest Ta (at first 3.01 Å away) move about 0.05 Å inwards. At a charge of −2, with one unpaired electron, its 4 nearest Pt (at first 2.61 Å away) move by under 0.05 Å on average, and its 6 nearest Ta (at first 3.01 Å away) move about 0.05 Å inwards. At a charge of −3, its 4 nearest Pt (at first 2.61 Å away) move about 0.05 Å outwards, and its 6 nearest Ta (at first 3.01 Å away) move about 0.1 Å inwards.", "At a charge of −1 the defect can capture a hole from the valence-band top, which frees 0.84 eV. Its luminescence isn't settled, since its level (0/−1) turns on whether one of its orbitals moves with a band edge, which is in doubt, so these numbers are only for information. The atoms then move, by 1.7 amu^½ Å in mass-weighted distance, and give 0.08 eV to phonons, so the emission peaks at 0.76 eV. They relax too little within the cell for the phonons' energy to be told from noise, but by a classical estimate the band is 0.15 eV wide at half its height at 300 K. As it came, that energy is 14 meV, for a Huang–Rhys factor of 5.5, which is only for information. The two states' parabolas cross 1.8 eV up, which is the classical barrier to capture without light. Any error in HSE06's gap passes into these energies.", "These numbers aren't settled, and are only for information. With the Fermi level at the valence-band top, the formation energy came out at 3.04 eV at a charge of +2, 2.85 eV at +1 and 3.56 eV at 0. Counted from the valence-band top, the runs put the level (+1/0) at 0.72 eV and the level (0/−1) at 0.84 eV. In mid-gap the formation energy came out at 3.56 eV.", "At a charge of +3, where it isn't stable, the last carriers may be the band's own, which only so small a cell holds near the defect. The charge −2 is stable by only 0.04 eV, which is within this method's error, so it may not be stable at all. Each charge's spin was chosen at a k-point that splits degenerate levels, and in PBEsol unless another came close there, so a higher one may be the true one."], "on_the_method": {"known_error": "This sort of defect wasn't checked systematically, but donors' levels deeper than 0.1 eV were 0.4 eV from measured ones on average, and anion vacancies' 0.6 eV; formation energies were 0.5 eV off for Schottky and Frenkel pairs, nearly all in halides, and a like calculation of neutral oxygen vacancies was 0.8 eV off."}}, "run_times": {"this_property": ["Our DFT code, r²SCAN single point (3 atoms, 6×6×6 k-mesh): 5 s on 4 vCPUs (Intel Xeon).", "Our DFT code, HSE06 single point with band energies (3 atoms, 7×7×7 k-mesh, bands at 3 k-points): 15 s on 16 vCPUs (AMD EPYC).", "Our DFT code, r²SCAN single point with band energies (3 atoms, 7×7×7 k-mesh, bands at 4 k-points): 6 s on 4 vCPUs (Intel Xeon).", "Our DFT code, r²SCAN DFPT Γ-point phonons, permittivity and Born charges with their ground state (3 atoms, 432 k-points, 1,024-point k-mesh for the density and further k-points of its own for the field's response): 24 s on 4 vCPUs (AMD EPYC).", "pydefect, finite-size charge corrections, 23 runs: 1 to 3 s each on 4 vCPUs, summing to 48 s.", "Its runs, timed or not, include those on the perfect crystal, and any on an element, but not those behind its hull of competing phases."]}}